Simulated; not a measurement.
{"formula": "C18H3BF12", "space_group": "Aea2", "property": "orbital make-up of the electronic states", "method": {"name": "r²SCAN+rVV10, with Löwdin's projections of the states", "program": "our DFT code", "known_error": "In our tests on 61 crystals, our DFT code and VASP agreed within 0.05 eV on a centre and 1 point on a share nine times in ten, but another choice of orbitals often changes a share by 10 to 60% of itself, and typically moves a centre by 0.1 eV, or by 0.3 for an early metal's d and 0.7 for a metal's p."}, "notes": ["Our DFT code projects the states on free atoms' orbitals, made orthogonal by Löwdin's method, and our own script averages over energy, so counts and shares are approximate.", "A shell's centre is the mean energy of the middle 80% of its filled states, over all its element's atoms, and its marks are the means around their 10% and 90% points. Its count includes its share of the bonds, so a formally empty shell has one too.", "Energies are from the valence-band top, and states are counted down to −12 eV. A shell may have gaps between its marks, so its centre is a mean and needn't be a level. Weight in a distant band can pull a mark far out, and the centre too.", "The shares of the highest filled and the lowest empty state are means over any states that are degenerate with them. Those within 0.3 eV can differ, since a flatter band nearby can outweigh that state.", "The rest of the states lies in shells that aren't named, such as most elements' outer s, or in no orbital, as between the atoms.", "The remaining notes are on the crystal's structure and ground state.", "In a crystal of molecules, the gap in r²SCAN+rVV10 was typically 35 to 45% narrower than by G₀W₀ in our tests."], "caution": "Some of these results are doubtful; see the notes after them.", "structure": {"cell": {"a": 8.301, "b": 17.738, "c": 10.4}, "sites": [["C", "4a", 0, 0, 0], ["C", "4a", 0, 0, 0.2744], ["C", "8b", 0.0149, 0.0972, 0.6109], ["C", "8b", 0.0169, 0.3329, 0.1641], ["C", "8b", 0.0442, 0.063, 0.2022], ["C", "8b", 0.0475, 0.0627, 0.0691], ["C", "8b", 0.0573, 0.4276, 0.997], ["C", "8b", 0.131, 0.2857, 0.1107], ["C", "8b", 0.1716, 0.3782, 0.945], ["C", "8b", 0.2084, 0.3094, 0], ["H", "4a", 0, 0, 0.8959], ["H", "8b", 0.1584, 0.2319, 0.1542], ["B", "4a", 0, 0, 0.4252], ["F", "8b", 0.0637, 0.1885, 0.7691], ["F", "8b", 0.0925, 0.1262, 0.2615], ["F", "8b", 0.1001, 0.1242, 0.0075], ["F", "8b", 0.1223, 0.0534, 0.6718], ["F", "8b", 0.1819, 0.2651, 0.4441], ["F", "8b", 0.2518, 0.3974, 0.8378]], "relaxed_in": "r²SCAN+rVV10", "starting_structure": "a measured one from the Crystallography Open Database"}, "values": {"filled_shells": {"C 2p": {"electrons_per_atom": 2.5, "centre_eV": -5.48, "lower_mark_eV": -10.2, "upper_mark_eV": -0.6}, "H 1s": {"electrons_per_atom": 0.7, "centre_eV": -6.38, "lower_mark_eV": -10.4, "upper_mark_eV": -4.2}, "B 2p": {"electrons_per_atom": 1.8, "centre_eV": -4.3, "lower_mark_eV": -9.3, "upper_mark_eV": -1.9}, "F 2p": {"electrons_per_atom": 5.3, "centre_eV": -6.01, "lower_mark_eV": -9.3, "upper_mark_eV": -3.2}}, "shares_within_0.3_eV_of_the_valence_band_top_percent": {"C 2p": 72, "F 2p": 26, "the rest": 1}, "shares_within_0.3_eV_of_the_conduction_band_bottom_percent": {"C 2p": 53, "B 2p": 41, "F 2p": 3, "the rest": 3}, "shares_of_the_highest_filled_state_percent": {"C 2p": 71, "F 2p": 27, "the rest": 1}, "shares_of_the_lowest_empty_state_percent": {"C 2p": 53, "B 2p": 41, "F 2p": 3, "the rest": 3}}, "ground_state": {"method": "r²SCAN+rVV10", "program": "our DFT code", "energy_above_hull_meV_per_atom": 436, "magnetic_order": "none"}, "notes_on_the_results": {"notes": ["What a shell has below the lowest energy that is counted, as in the 2s bands of N, O and F, is left out, so its count can be short. That limit may run through a band here, so the marks and centres of C 2p and H 1s may depend on it.", "The remaining notes are on the crystal's structure and ground state.", "Its volume ends 7% smaller and its cell's a ends 7% shorter than in the measured structure from which it began. The calculation leaves out thermal and zero-point expansion."]}, "run_times": {"this_property": ["Our DFT code, r²SCAN+rVV10 single point with density of states (68 atoms, 3×3×3 k-mesh, 7×7×7 k-mesh for the density of states): 5.5 min on 16 vCPUs (Intel Xeon)."]}}